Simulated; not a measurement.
{"formula": "Ra2CdRuO6", "space_group": "Fm-3m", "property": "relaxed structure and formation energy", "method": {"name": "r²SCAN", "program": "dft", "known_error": "On oxides and halides in our tests, it missed measured formation enthalpies by 0.07 eV per atom and volumes by 1% on average."}, "notes": ["A learned potential took the relaxation's first steps, and DFT finished it. No distortion of lower symmetry was looked for, except any that an order of spins or orbitals brings, so the crystal may be unstable against one.", "The values with spin–orbit coupling rest on a further run, with no atom moved and the spins started along c. All the others leave it out.", "The hull is built from a list of measured and predicted phases of these elements, in the same method. Most of those were relaxed by a learned potential and then loosely by DFT, which in a few left the potential's cell as it was.", "In our tests the cohesive energies of 22 transition metals missed by 0.4 eV per atom on average, and a compound carries its elements' errors in proportion.", "The states at the Fermi level are averaged over about 0.1 eV.", "The formation energy is relative to bcc Ra, hcp Cd, hcp Ru and O₂ molecules.", "Nearly all the compounds of Ra from which the hull is built are copies of like elements' compounds, so a missing competing phase is likelier than usual.", "Radium has no stable isotope, so this crystal is radioactive.", "Without a U, r²SCAN can turn an insulating oxide or halide with moments into a metal.", "The magnetic orders were compared without spin–orbit coupling, which is strong on Ru, and can change which is lowest.", "r²SCAN can give a metal moments that are too large, or that the real one lacks, and can choose the wrong order."], "caution": "Some of these results are doubtful; see the notes after them.", "values": {"formation_energy_eV_per_atom": -1.936, "energy_above_hull_meV_per_atom": 0, "cohesive_energy_eV_per_atom": 4.67, "band_gap_eV": 0.0, "states_at_fermi_level_per_eV_per_atom": 0.51, "unenhanced_sommerfeld_coefficient_mJ_per_K2_per_mol_of_atoms": 1.2, "density_g_per_cm3": 8.54, "volume_Å3_per_atom": 14.81, "magnetic_order": "antiferromagnetic", "kind_of_order_is_decided_in_this_method": false, "net_moment_μB_per_formula_unit": 0.0, "formation_energy_with_spin_orbit_eV_per_atom": -1.936, "band_gap_with_spin_orbit_eV": 0.0, "states_at_fermi_level_with_spin_orbit_per_eV_per_atom": 0.5, "dimensions_of_bonding": 3, "is_polar": false, "nearest_neighbours_Å": {"Ru–O": 1.92, "Cd–O": 2.27, "Ra–O": 2.97}, "neighbours": {"Ra": "12 O at 2.97 Å [RaO₁₂ cuboctahedron]", "Cd": "6 O at 2.27 Å [CdO₆ octahedron]", "Ru": "6 O at 1.92 Å [RuO₆ octahedron]", "O": "1 Ru at 1.92 Å, 1 Cd at 2.27 Å (Ru–O–Cd 180°) and 4 Ra at 2.97 Å"}, "shortest_distances_of_other_pairs_Å": {"Ra–Cd": 3.64, "Ra–Ru": 3.64}, "lowest_mixture_of_other_formulas": [{"formula": "Ra5Ru2O9(O2)", "space_group": "C2/c", "share_of_atoms": 0.45, "formation_energy_eV_per_atom": -2.17, "structure_is_by_analogy": true}, {"formula": "Ra3Ru2O9", "space_group": "R-3c", "share_of_atoms": 0.35, "formation_energy_eV_per_atom": -1.977, "structure_is_by_analogy": true}, {"formula": "CdO", "space_group": "Fm-3m", "share_of_atoms": 0.2, "formation_energy_eV_per_atom": -1.257, "structure_is_from": "the Materials Project"}], "energy_above_that_mixture_meV_per_atom": -16}, "structure": {"cell": {"a": 8.399}, "sites": [["Ra", "8c", 0.25, 0.25, 0.25], ["Cd", "4a", 0, 0, 0], ["Ru", "4b", 0.5, 0.5, 0.5], ["O", "24e", 0.2708, 0, 0]], "relaxed_in": "r²SCAN", "before_relaxation": {"source": "a guess, made by putting other elements into another crystal's structure, with its cell estimated from like compounds, by learned potentials and a fit to DFT's volumes", "space_group": "C2/m", "cell": {"a": 10.327, "b": 5.955, "c": 5.991, "beta": 125.35}, "sites": [["Ra", "4i", 0.2496, 0, 0.7493], ["Cd", "2a", 0, 0, 0], ["Ru", "2d", 0, 0.5, 0.5], ["O", "4i", 0.2696, 0, 0.2479], ["O", "8j", 0.0112, 0.2688, 0.2817]]}}, "notes_on_the_results": {"notes": ["The crystal's relaxation began in space group C2/m with 10 atoms in the primitive cell, and ended within 0.03 Å of the higher symmetry of space group Fm-3m.", "Through its 12 O, Ra shares faces with 6 Ra, 4 Cd and 4 Ru, and corners with 12 Ra. Through its 6 O, Cd shares faces with 8 Ra, and corners with 6 Ru. Through its 6 O, Ru shares faces with 8 Ra, and corners with 6 Cd.", "No other structure of this formula was found to lie lower.", "The magnetic order is undecided, since the lowest states are too close to rank with confidence."]}, "run_times": {"relaxation_and_ground_state": ["The learned potential PET-MAD, first guess at the structure, which DFT may not use (10 atoms): 10 s on 4 vCPUs (Intel Xeon).", "r²SCAN single point, 4 runs (10 atoms): from 21 s (192 k-points, light settings) to 52 s (192 k-points, spin-polarised, light settings) on 4 vCPUs (Intel Xeon), summing to 2.6 min.", "r²SCAN single point, 2 runs (20 atoms, 96 k-points, spin-polarised, light settings): 26 to 29 s each on 16 vCPUs (Intel Xeon).", "r²SCAN relaxation, 4 runs (spin-polarised): from 52 s (20 atoms, 288 k-points, 2 steps) to 5.7 min (20 atoms, 147 k-points, 11 steps) on 16 vCPUs, summing to 13 min.", "r²SCAN single point with band energies (20 atoms, 288 k-points, bands at 232 k-points, spin-polarised): 2.5 min on 16 vCPUs (Intel Xeon).", "r²SCAN single point with density of states (20 atoms, 64 k-points, 512-point k-mesh for the density of states, spin-polarised): 44 s on 16 vCPUs (Intel Xeon).", "r²SCAN+SOC single point with density of states (20 atoms, 64 k-points, 512-point k-mesh for the density of states): 21 min on 16 vCPUs (Intel Xeon).", "Together these used 10 vCPU-hours."]}}